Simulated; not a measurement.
{"formula": "C4H12CaO10", "space_group": "P-1", "property": "point defect", "of": {"defect": "Cl on O's site", "site": ["O", "2i", 0.2978, 0.1417, 0.4013]}, "method": {"name": "r²SCAN+rVV10 supercell at one k-point, searched from several starting structures in PBEsol, relaxed in VASP, given its energies by single points in our DFT code, corrected for its size, and set against HSE06's band edges", "program": "VASP 6.6.1 for the supercells' structures, with our DFT code for their energies, our DFT code for the band edges and the permittivity, and pydefect 0.10.1 for the correction", "known_error": "Twenty donors' levels were 0.15 eV from measured ones on average, but the seven deeper than 0.1 eV were 0.4 off and the worst 1.4; formation energies were 0.5 eV off for Schottky and Frenkel pairs, nearly all in halides, and a like calculation of neutral oxygen vacancies was 0.8 eV off. All those tests but the oxygen vacancies' had VASP's energies for the supercells, and not our DFT code's. The cells weren't relaxed again in our DFT code, which would usually change the energies only slightly."}, "notes": ["The remaining notes are on the crystal's structure and ground state.", "The gap in r²SCAN+rVV10 is typically 20 to 30% too narrow, by our tests."], "caution": "Some of these results are doubtful; see the notes after them.", "values": {"host_band_gap_eV": 6.14, "stable_charges": [1, -1], "transition_levels": [{"charges": "+1/-1", "above_valence_band_eV": 3.18, "below_conduction_band_eV": 2.96}], "formation_energy_with_fermi_level_at_valence_band_top_eV": {"+1": -1.52, "-1": 4.83}, "formation_energy_with_fermi_level_in_mid_gap_eV": 1.55, "growth_for_these_energies": {"chemical_potentials_from_elements_at_0_K_eV": {"Cl": -1.32, "O": -2.08}, "in_equilibrium_with": ["the phases into which the crystal would decompose, in its place", "elemental C", "solid CO₂ from the Materials Project", "solid CaCO₃·6H₂O from the Materials Project", "solid CaCO₃ from the Materials Project", "solid CaCl₂·6H₂O from the Materials Project"]}}, "structure": {"cell": {"a": 6.097, "b": 8.205, "c": 10.229, "alpha": 94.67, "beta": 105.09, "gamma": 108.43}, "sites": [["Ca", "2i", 0.1491, 0.3026, 0.2263], ["H", "2i", 0.0217, 0.2542, 0.7937], ["H", "2i", 0.1827, 0.5112, 0.9313], ["H", "2i", 0.1804, 0.9419, 0.045], ["H", "2i", 0.2122, 0.8629, 0.6338], ["H", "2i", 0.2542, 0.7834, 0.0328], ["H", "2i", 0.2306, 0.0195, 0.4097], ["H", "2i", 0.2825, 1.008, 0.7668], ["H", "2i", 0.2636, 0.2613, 0.6283], ["H", "2i", 0.3315, 0.5265, 0.5684], ["H", "2i", 0.3881, 0.1937, 0.0352], ["H", "2i", 0.4726, 0.1715, 0.4435], ["H", "2i", 0.5122, 0.1589, 0.178], ["C", "2i", 0.0778, 0.369, 0.746], ["C", "2i", 0.1222, 0.6522, 0.3856], ["C", "2i", 0.3108, 0.3745, 0.7087], ["C", "2i", 0.488, 0.3566, 0.837], ["O", "2i", 0.1113, 0.8168, 0.004], ["O", "2i", 0.1185, 0.5232, 0.8348], ["O", "2i", 0.1834, 0.5222, 0.4091], ["O", "2i", 0.2168, 0.8818, 0.7303], ["O", "2i", 0.2129, 0.7997, 0.4636], ["O", "2i", 0.2978, 0.1417, 0.4013], ["O", "2i", 0.3272, 0.5137, 0.1003], ["O", "2i", 0.3541, 0.152, 0.1175], ["O", "2i", 0.416, 0.5319, 0.6668], ["O", "2i", 0.4336, 0.2099, 0.8752]], "relaxed_in": "r²SCAN+rVV10", "starting_structure": "a measured one from the Crystallography Open Database"}, "ground_state": {"method": "r²SCAN+rVV10", "program": "our DFT code", "energy_above_hull_meV_per_atom": 71, "magnetic_order": "none"}, "notes_on_the_results": {"notes": ["Charges from +1 to −1 were calculated, in a supercell of 108 atoms whose images lie 8.5 Å apart. There, at one mean-value k-point, away from Γ, VASP relaxed 14 defect structures with PBEsol, and then, with r²SCAN+rVV10, the best at each charge that the defect held. A relaxation stops, often at its first step in the second functional, once it is predicted to gain under 4 meV more in the first or 8 meV in the second, and that gain is counted. One that runs out of steps may have up to 50 meV left. The size correction (after Kumagai and Oba) uses a static permittivity of 4.1 to 4.8 by axis. Of the two sites on which it settled, it is on the one that is lowest at a charge of +1, by 1.69 eV in PBEsol. Its other charges were started only there, and on another site its levels may differ. Of the ten sites that O has, only three were calculated.", "Aligned by the mean electrostatic potential, HSE06's valence-band top lies 0.76 eV below r²SCAN+rVV10's, and its conduction-band bottom 0.57 eV above r²SCAN+rVV10's, whose gap is 4.81 eV with the supercell's settings. Unless it is said below, a deep level stays put while those edges move, so its depth changes by that edge's shift.", "The formation energies and levels are from single points in our DFT code with r²SCAN+rVV10, at the same k-point, on the structures that VASP relaxed: the perfect cell's and the defect's at charges of +1, 0 and −1. The elements' energies are our DFT code's too, as the chemical potentials are. The structures, the spins and the orbitals that decide which states count are VASP's. So are r²SCAN's own gap and band edges above.", "The level (+1/−1) takes more than one electron at once (negative U), and there the charge 0 lies 1.09 eV higher.", "At a charge of +1, it has 2 H at 1.85 to 1.89 Å, where O had 2 H at 0.98 Å, and lies 0.3 Å off the site, and one H atom has moved 1.2 Å away from the defect's site. At a charge of −1, it has 3 H at 2.28 to 2.71 Å and 1 Ca at 2.70 Å, where O had 2 H at 0.98 Å and 1 Ca at 2.46 Å (of which 1 H is now 3.13 Å away), and lies 0.5 Å off the site, and 2 H atoms have moved 2.1 to 2.4 Å off their sites.", "By these energies the crystal can't form from H₂ and O₂ at 1000 K and 1 bar (−0.71 eV for H and −1.10 eV for O), so, of the growths that its competing phases allow, the one that needs the least of those gases is taken, whether or not it is the best. These energies put the crystal 71 meV per atom above its competing phases of other formulas, so it is taken as level with them, which narrows the chemical potentials' range or fixes them.", "It didn't settle on every site, so a lower one may have been missed.", "With the Fermi level at the valence-band top, the formation energy is 2.75 eV at a charge of 0. By these runs that charge is never stable.", "With the Fermi level less than 1.52 eV above the valence-band top, or less than 1.30 eV below the conduction-band bottom, its energy is below zero, so it would form until it had pushed the Fermi level back. No growth is in equilibrium with so unstable a crystal. Its own atoms' chemical potentials are on average 0.07 eV higher than those that are used, and one element's may be many times that, which would shift the formation energies, but not the levels. The supercell's shape and volume were held, and the strain around this Cl reaches its images, so the formation energies may be too high or too low.", "Only the nearest neighbours are listed, so longer bonds may be left out. HSE06 often makes so wide a gap too narrow, by a few tenths of an eV or, in the widest, by over 2 eV, so levels may lie further from one edge or both than is given, and one just inside the true gap may be missed. The edges' error also passes into the formation energies of charged states, and of those with a shallow or localised carrier.", "The remaining notes are on the crystal's structure and ground state.", "Its volume ends 5% smaller than in the measured structure from which it began. The calculation leaves out thermal and zero-point expansion."]}, "run_times": {"this_property": ["Our DFT code, r²SCAN single point, 2 runs (54 atoms): 11 s (24 k-points) and 20 s (90 k-points) on 16 vCPUs (AMD EPYC).", "Our DFT code, r²SCAN single point with band energies, 3 runs (54 atoms, 24 k-points): from 12 s (bands at 15 k-points) to 31 s (bands at 114 k-points) on 16 vCPUs (AMD EPYC), summing to 57 s.", "Our DFT code, HSE06 single point with band energies (54 atoms, 12 k-points, bands at 2 k-points): 2.6 min on 16 vCPUs (AMD EPYC).", "Our DFT code, r²SCAN single point with band energies (54 atoms, 60 k-points, bands at 4 k-points): 13 s on 16 vCPUs (AMD EPYC).", "Our DFT code, r²SCAN DFPT Γ-point phonons, permittivity and Born charges with their ground state (54 atoms, 24 k-points, further k-points of its own for the field's response): 2.2 min on 16 vCPUs (AMD EPYC).", "pydefect, finite-size charge corrections, 16 runs: 2 to 4 s each on 4 vCPUs, summing to 42 s.", "Our DFT code, r²SCAN+rVV10 single point, 4 runs (108 atoms, 1 k-point): from 15 s to 32 s (spin-polarised) on 4 vCPUs (Intel Xeon), summing to 82 s.", "Our DFT code, r²SCAN+rVV10 single point with band energies (54 atoms, 60 k-points, bands at 4 k-points): 62 s on 4 vCPUs (Intel Xeon).", "Its runs, timed or not, include those on the perfect crystal, and any on an element, but not those behind its hull of competing phases."]}}